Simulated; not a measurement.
{"formula": "Cs2MoO2S2", "space_group": "P2_1/c", "property": "electronic permittivity and Born charges", "method": {"name": "HSE06 perturbation theory, with the ions held, on the structure from r²SCAN+rVV10", "program": "dft", "known_error": "In our tests of HSE06 on 19 crystals without moments, the electronic permittivity was typically 2% from the measured one, and at worst 35% too low."}, "notes": ["The indices and the reflectance, at normal incidence, hold well below the gap and above the vibrations, and the polarisability is by Clausius and Mossotti's relation. A single permittivity is a mean over directions, and the single index and the reflectance follow from the mean electronic permittivity. The principal indices are listed lowest first, and the birefringence is their spread.", "Tensors have x along a and y in the plane of a and b, and a Born tensor is that of the atom at its site's listed position, with a row for each direction of the field. An element's sites are numbered in the structure's order.", "The structure's stability wasn't tested in HSE06.", "The remaining notes are on the crystal's structure and ground state.", "The gap in r²SCAN+rVV10 is typically 20 to 30% too narrow, by our tests."], "structure": {"cell": {"a": 7.014, "b": 8.845, "c": 14.189, "beta": 116.24}, "sites": [["Cs", "4e", 0.1563, 0.1953, 0.4495], ["Cs", "4e", 0.3418, 0.52, 0.6968], ["Mo", "4e", 0.2222, 0.7189, 0.4131], ["O", "4e", 0.151, 0.5411, 0.4396], ["O", "4e", 0.408, 0.7088, 0.3626], ["S", "4e", 0.0667, 0.1578, 0.6972], ["S", "4e", 0.366, 0.6544, 0.0638]], "relaxed_in": "r²SCAN+rVV10", "starting_structure": "a calculated one from the Materials Cloud three-dimensional crystals database, as copied in the data set Massive Atomic Diversity"}, "values": {"electronic_permittivity": 3.22, "refractive_index": 1.79, "principal_refractive_indices": [1.735, 1.755, 1.886], "birefringence": 0.151, "reflectance_below_the_gap": 0.081, "electronic_polarisability_Å3_per_formula_unit": 20.0, "electronic_permittivity_tensor": [[3.11, 0, 0.21], [0, 3.08, 0], [0.21, 0, 3.46]], "born_charges_e": [{"site": "Cs1", "mean": 1.3, "tensor": [[1.38, 0.04, 0.05], [0, 1.48, -0.07], [-0.04, -0.09, 1.05]]}, {"site": "Cs2", "mean": 1.46, "tensor": [[1.47, -0.14, -0.06], [0.06, 1.34, -0.08], [-0.02, 0.02, 1.56]]}, {"site": "Mo", "mean": 2.97, "tensor": [[2.9, 0.06, 0.12], [0.03, 2.96, 0.01], [0.12, 0.23, 3.05]]}, {"site": "O1", "mean": -1.5, "tensor": [[-0.8, -0.63, 0.04], [-0.93, -2.94, 0.42], [0.05, 0.13, -0.78]]}, {"site": "O2", "mean": -1.47, "tensor": [[-2.74, 0.18, 0.75], [0.44, -0.69, -0.17], [0.75, -0.18, -0.99]]}, {"site": "S1", "mean": -1.34, "tensor": [[-1.33, 0.38, -0.64], [0.38, -1.06, 0.41], [-0.76, 0.53, -1.64]]}, {"site": "S2", "mean": -1.4, "tensor": [[-0.87, 0.18, -0.25], [0.08, -1.09, 0.58], [-0.11, 0.8, -2.25]]}]}, "ground_state": {"method": "r²SCAN+rVV10", "program": "dft", "energy_above_hull_meV_per_atom": 7, "magnetic_order": "none"}, "notes_on_the_results": {"notes": ["The remaining notes are on the crystal's structure and ground state.", "The crystal lies 7 meV per atom above another structure of this formula, one from the Materials Project in space group C2/c."]}, "run_times": {"this_property": ["HSE06 single point (28 atoms, 6 k-points): 35 s on 16 vCPUs (Intel Xeon).", "HSE06 DFPT permittivity and Born charges with their ground state (28 atoms, 6 k-points, further k-points of its own for the field's response): 88 s on 32 vCPUs (AMD EPYC).", "Together these used 56 vCPU-minutes."]}}